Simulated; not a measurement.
{"formula": "BaHo2CoO5", "space_group": "Pnma", "property": "magnetic ordering temperature, exchange couplings and magnons", "method": {"name": "r²SCAN+U (U = 2.3 eV on Co) fit to collinear orders' energies, with a classical Monte Carlo", "program": "Our DFT code and UppASD 6.0.2", "known_error": "On oxides and fluorides with a U it was mostly too low, and came within a quarter of the measured ordering temperature for 7 of 9 in our first test but only 1 of 11 in a second, where it gave 0.1 to 2 times the measured one, and it was far too high for a ferromagnetic iodide."}, "notes": ["The couplings are from the energies of collinear orders, with the relaxed crystal held. 15 runs were made, in cells of up to 72 atoms. The k-meshes have 12 to 24 points.", "The magnons are from linear spin-wave theory without anisotropy.", "The Curie–Weiss temperature is much rougher than an ordering temperature, and can have the wrong sign where couplings compete.", "A coupling's neighbours are the number of such pairs that an atom of its first site has, on average.", "With the same couplings, quantum spins S would have mean-field and Curie–Weiss temperatures (S + 1)/S times as large as these classical ones.", "With a U the couplings and magnons may still be too strong. Classical spins order too low, which can hide that in the temperature.", "The remaining notes are on the crystal's structure and ground state.", "Ho is calculated as trivalent, with its 4f electrons held in the core, so their moment and levels are left out. Its PAW file is pslibrary's, regenerated with an added f projector that was set by agreement with VASP.", "In our tests on oxides, the gap in r²SCAN with a U missed measured ones by 0.5 eV on average, and was about as often too wide as too narrow.", "r²SCAN+U can choose the wrong magnetic order, or give one to a crystal that really has none."], "caution": "The crystal's structure or ground state is in some doubt; see the notes after the results.", "values": {"neel_temperature_without_4f_moments_K": 4.6, "mean_field_temperature_without_4f_moments_K": 6.9, "curie_weiss_temperature_without_4f_moments_K": -5.0, "model_keeps_the_order": true, "magnon_bandwidth_meV": 1.5, "fastest_magnon_speed_km_per_s": 0.89, "slowest_magnon_speed_km_per_s": 0.21, "mean_spins_with_what_they_induce_μB": {"Co": 3.0}, "chief_couplings": [{"pair": "Co–Co", "distance_Å": 5.11, "neighbours": 4, "spins": "half opposed", "J_meV": 0.11}, {"pair": "Co–Co", "distance_Å": 5.43, "neighbours": 2, "spins": "half opposed", "J_meV": -0.13}, {"pair": "Co–Co", "distance_Å": 5.69, "neighbours": 2, "spins": "opposed", "J_meV": -0.22}, {"pair": "Co–Co", "distance_Å": 6.17, "neighbours": 2, "spins": "parallel", "J_meV": 0.06}, {"pair": "Co–Co", "distance_Å": 6.38, "neighbours": 2, "spins": "half opposed", "J_meV": 0.03}, {"pair": "Co–Co", "distance_Å": 7.03, "neighbours": 2, "spins": "opposed", "J_meV": -0.03}, {"pair": "Co–Co", "distance_Å": 8.39, "neighbours": 4, "spins": "opposed", "J_meV": -0.29}]}, "structure": {"cell": {"a": 12.227, "b": 5.692, "c": 7.03}, "sites": [["Ba", "4c", 0.0992, 0.25, 0.0789], ["Ho", "4c", 0.2083, 0.25, 0.6211], ["Ho", "4c", 0.4256, 0.25, 0.9016], ["Co", "4c", 0.3468, 0.25, 0.307], ["O", "4c", 0.3977, 0.25, 0.577], ["O", "8d", 0.0654, 0.5029, 0.6665], ["O", "8d", 0.2247, 0.4991, 0.3618]], "relaxed_in": "r²SCAN+U (U = 2.3 eV on Co)", "starting_structure": "a measured one from the Crystallography Open Database"}, "ground_state": {"method": "r²SCAN+U", "program": "our DFT code", "energy_above_hull_meV_per_atom": 0, "magnetic_order_without_4f_moments": "antiferromagnetic"}, "notes_on_the_results": {"notes": ["They are fitted to E = −Σ J e·e over pairs of unit vectors, so a positive J favours parallel spins. There are 7 couplings, out to 8.4 Å, which take in those of longer bonds. The fit misses the energies by 0.00 meV per spin, where those energies span 1.8 meV per spin. The 4f spins of Ho are left out, since those electrons are held in the core. So these results are for the other spins alone. In the real crystal the 4f spins couple to those, which can change the order, its temperature and its magnons, most where the other spins' own couplings are weak.", "All of one atom's couplings add up to: Co +1.77 meV. In such a sum each counts as positive where it favours this order. In the model, parallel spins lie 1.5 meV per spin above this order, with the structure held.", "In the model this order is stable against every small turn, so no spiral, canting or other order lies lower.", "The remaining notes are on the crystal's structure and ground state.", "Learned potentials relaxed some other structures of this formula and put them higher, and DFT didn't calculate them, so one may still be lower."]}, "run_times": {"this_property": ["Our DFT code, r²SCAN+U single point, 15 runs (spin-polarised): from 19 s (36 atoms, 24 k-points) to 91 s (72 atoms, 12 k-points) on 16 vCPUs (AMD EPYC), summing to 12 min.", "UppASD, classical Heisenberg Monte Carlo temperature scan with the model's ground state and spin waves (8 spins and 72 couplings per cell, supercells of some thousands of spins): 36 s on 16 vCPUs (Intel Xeon).", "Together these used 3.3 vCPU-hours."]}}